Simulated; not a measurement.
{"material": "amorphous Zn₆₈Sn₂₅Al₇ oxide", "nominal_atomic_percent": {"Al": 3.06, "O": 56.24, "Sn": 10.94, "Zn": 29.76}, "how_its_cells_were_made": "The learned potential PET-MAD-S 1.6 cooled 6 melts of about 100 atoms (starting temperature 3100 to 3600 K) at 67 to 230 K/ps, with its pressure corrected to DFT's, to 45% of their starting temperature, and then to 300 K in a few ps. VASP, in r²SCAN+rVV10 without spin, then relaxed each glass's atoms and volume at 0 K. Springs kept the hot anions from pairing. So fast a quench leaves more disorder than a real glass has, and the composition may really crystallise or unmix.", "cell": "Number 2 of 6. One cell's values scatter about the glass's.", "atoms_in_the_cell": {"Al": 2, "O": 55, "Sn": 11, "Zn": 30}, "structure": {"method": "A learned potential's quench, last relaxed in r²SCAN+rVV10 by our DFT code.", "cubic_cell_side_angstrom": 10.546, "positions_angstrom": {"Al": [[3.34, 3.14, 6.91], [8.26, 8.75, 9.82]], "O": [[7.21, 5.09, 6.79], [6.25, 5.35, 1.76], [4.11, 3.86, 2.37], [2.14, 8.34, 0.26], [0.64, 3.35, 0.08], [6.85, 8.13, 8.77], [5.61, 4.86, 9.55], [1.57, 1.04, 5.32], [9.33, 7.99, 8.46], [5.22, 9.91, 4.26], [4.34, 7.31, 8.88], [2.97, 1.9, 8.2], [0.95, 3.7, 2.8], [8.18, 6.23, 10.47], [3.29, 6.92, 2.7], [1.5, 7.09, 7.82], [3.16, 5.03, 0.14], [9.83, 1.63, 3.59], [2.12, 4.32, 7.94], [4.41, 9.72, 1.25], [9.03, 1.2, 0.72], [0.48, 6.23, 0.06], [10.31, 9.65, 6.1], [4.48, 10.09, 8.94], [8.33, 3.4, 9.21], [7.75, 2.35, 6.23], [3.42, 1.82, 0.58], [0.19, 8.87, 3.36], [7.52, 8.63, 0.95], [6.34, 2.42, 0.79], [6.68, 9.91, 6.63], [1.05, 9.88, 8.67], [0.94, 0.68, 1.32], [6.7, 2.42, 3.56], [5.37, 7.59, 6.04], [6.08, 1.9, 8.6], [2.69, 9.58, 3.46], [8.26, 7.72, 5.8], [9.86, 5.21, 8.09], [8.23, 10.46, 9.07], [4.62, 4.28, 7.3], [9.33, 6.86, 2.69], [3.57, 1.45, 3.27], [8.14, 9.72, 3.78], [10.42, 1.83, 8.27], [9.12, 3.99, 1.41], [3.19, 9.47, 6.51], [0.91, 6.84, 5.21], [4.41, 1.82, 5.94], [5.38, 4.67, 4.67], [10.32, 3.99, 5.82], [6.19, 7.48, 3.29], [2.51, 3.8, 5.46], [9.9, 9.04, 0.13], [8.24, 4.76, 3.75]], "Sn": [[0.93, 5.38, 6.73], [7.2, 3.87, 5.08], [3.5, 0.24, 4.95], [10.35, 2.33, 1.73], [2.79, 0.24, 1.75], [5.24, 8.72, 7.68], [7.61, 1.65, 9.94], [6.72, 8.71, 4.85], [0.63, 7.95, 9.49], [9.65, 4.83, 10.13], [7.55, 6.84, 1.83]], "Zn": [[0.49, 0.65, 6.98], [7.95, 1.02, 3.75], [3.96, 8.63, 10.27], [3.87, 3.35, 4.22], [0.17, 10.53, 4.28], [9.68, 7.7, 4.52], [10.0, 5.03, 3.02], [8.48, 6.51, 7.37], [0.9, 2.87, 4.68], [3.66, 5.4, 8.82], [1.8, 7.79, 3.55], [9.38, 9.08, 1.99], [4.55, 8.61, 2.83], [7.34, 3.71, 2.11], [6.45, 3.84, 8.18], [5.28, 5.75, 6.3], [2.32, 6.52, 0.97], [4.97, 4.3, 0.65], [2.76, 10.51, 8.14], [2.42, 3.61, 1.27], [1.37, 8.48, 6.47], [5.14, 2.0, 2.25], [4.81, 5.73, 3.1], [8.65, 9.4, 7.16], [6.41, 6.49, 9.54], [10.34, 0.32, 9.91], [4.46, 1.53, 9.57], [6.16, 1.26, 6.71], [9.29, 3.19, 7.36], [1.43, 2.79, 9.01]]}}, "density": {"method": "The volume that VASP's r²SCAN+rVV10 gave after the learned potential's quench.", "known_error": "It was 4% from the measured density (root mean square) in 45 oxide glasses and dense films.", "g_per_cm3": 5.95}, "thermal_conductivity": {"method": "Calculated by the harmonic theory of Allen and Feldman, in r²SCAN+rVV10 without spin, by our plane-wave PAW DFT code. That relaxed the cell's atoms again at its volume, to 0.003 eV/Å, and found its force constants by perturbation theory, at 500 eV and Γ. They were interpolated to 4×4×4 wavevectors, with the long-ranged forces of the Born charges. A mode's diffusivity sums its couplings to the others by the heat flux, and we gave that sum's delta function a Gaussian's standard deviation of 1 meV, which is four spacings of the lower half of the modes. The modes have Bose–Einstein statistics, and the structure is frozen at every temperature. Anharmonicity, the long free paths of sound waves, any electrons' heat and a film's interfaces are left out.", "known_error": "It usually reads low, and it failed its check on films. For about 55 bulk oxide glasses at room temperature, it gave a median 0.8 of the measured value, and 0.65 to 1.1 for eight in ten. About a quarter of those were measured as diffusivities, which we multiplied by our own heat capacities. For 19 oxide and nitride films the median was 0.8 too, but that range was 0.5 to 1.6, and it predicted the changes between one laboratory's films no better than assuming none. In–Zn and In–Ga–Zn oxides read 0.45 to 0.75, and no oxide of Hf or Zr could be checked. Other temperatures are nearly unchecked, and the cold values can be much lower still, as Si₃N₄'s was at 100 K.", "at_300_k_w_per_m_k": 0.829, "along_x_y_and_z_at_300_k_w_per_m_k": [0.81, 0.808, 0.868], "by_temperature_w_per_m_k": {"100 K": 0.456, "150 K": 0.606, "200 K": 0.71, "250 K": 0.78, "300 K": 0.829, "400 K": 0.887, "500 K": 0.918, "600 K": 0.937}}, "dielectric_response": {"method": "Perturbation theory in r²SCAN+rVV10 by our DFT code, on a shifted 2×2×2 mesh, with the ions' part from the harmonic modes at Γ. One soft mode can dominate that part in a cell.", "known_error": "These weren't themselves checked against measurements. In 356 oxide cells both constants were a median 2% above those of a method in VASP, whose static constant erred by about 25% against measured oxides. That one was 1.6 to 1.8 times too high for five of nine films with much La or Zr, and only 0.4 to 0.6 of the four highest measured constants, those of Nb₂O₅, SrTa₂O₆, LaLuO₃ and a bismuth borate.", "electronic_dielectric_constant": 4.26, "static_dielectric_constant": 14.8, "mean_born_charges_e": {"Al": 2.9, "O": -2.06, "Sn": 3.94, "Zn": 2.14}}, "notes_on_the_results": {"remarks": ["1 of the 6 melts showed Bragg peaks at first, and ended amorphous only when cooled again, faster."]}, "run_times": ["r²SCAN+rVV10 relaxation, perturbation theory with a field and Allen–Feldman sums in our DFT code (98 atoms): 642 s on 16 vCPUs (AMD EPYC)."]}